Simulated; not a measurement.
{"stack_from_the_bottom_up": "Mo(110) | LaSi2(100)", "subject": "The electrical resistance and the adhesion of a clean, sharp join of two conductors, as at the floor of a via in a chip's wiring.", "series": ["Sharp joins with Mo(110) (what changes is the other conductor, and with it the match of the lattices)", "Sharp joins with LaSi2(100) (what changes is the other conductor, and with it the match of the lattices)"], "method": {"structure": "Plane-wave PAW r²SCAN in our DFT code, at 0 K, with a smooth cutoff centred on 450 eV and no spin–orbit coupling. The slab has 223 atoms and 181 Å², with vacuum beyond it and a dipole correction. Its crystals share one plane lattice, at which each bulk was relaxed along the normal. Each lead's outer planes keep that bulk's spacing, and the upper ones move as one block. The rest was relaxed with 6 k-points in the plane and 0.2 eV of Gaussian smearing, with spin. The candidate forms were ranked without spin, and only the lowest few were tried with it.", "search": "The learned potentials PET-MAD-XS and PET-MAD proposed forms, in 1,620 relaxations and short anneals. Those varied each crystal's translation and twin, and the number of each lead's atoms at its face (by whole formula units), which come from or go to its bulk. The first, independent searches ended 0.02 and 0.05 J/m² over PET-MAD's lowest, and others went on from their forms, so a lower one may well exist. r²SCAN relaxed 7 forms, and the lowest that kept both leads' crystals whole is given. The faces, their terminations and orientation, and the repeat were chosen, and not searched. The interfaces were kept sharp, so mixing and reaction weren't tried.", "resistance": "Landauer transmission at zero bias between two semi-infinite perfect crystals, from plane-wave PAW DFT in our DFT code, in r²SCAN, PBEsol and LAK (the meta-GGA of Lebeda, Aschebrock and Kümmel), all on one structure. The junction's potential comes from a slab of 443 atoms, with about 15 Å or more of each crystal, k-points that span 38 Å or more, a Gaussian smearing of 0.1 eV and no search for lower electronic states. Each crystal's potential comes from a bulk run of its own. The plane waves fade out smoothly around 450 eV in r²SCAN, 300 eV in PBEsol and 570 eV in LAK. The conductance per area, G, is averaged over the electrons' energies at 300 K, with the atoms at rest, and is summed over 34 inequivalent k-points in r²SCAN, on a fixed mesh of 8×8. With G₁ and G₂ the perfect crystals' ballistic conductances, the specific resistance is 1/G − (1/G₁ + 1/G₂)/2, a formula that takes the arriving electrons' directions to be randomised. 1 fΩ m² is 10⁻¹⁵ Ω m².", "adhesion": "The work of adhesion parts two materials. A bare lead is left with a perfect, pure face, for which any atoms come from or go to its bulk. Each half keeps the stack's plane lattice, and was shaken and relaxed by r²SCAN, with no search for reconstructions. The energies are single points with 10 k-points and 0.15 eV of smearing, extrapolated to none, each with a search for lower electronic states, which tries other magnetic orders in r²SCAN only. PBEsol and RPBE use r²SCAN's structures, scaled evenly to their own mean volume of the two leads."}, "checks_and_errors": {"resistance": "This method missed its lab check. On sharp joins of 27 pairs of elemental metals, the main method differed from the resistances measured in cold, mostly sputtered multilayers by a factor of 1.8 on average, with 16 too high, and several off by over threefold. A magnet counted by a quarter of the sum of its two spins' resistances. Without the 4 pairs that mix most in those samples the mean factor was 1.6. Where two pairs' measurements differ by over 75%, it ordered them rightly 83% of the time. Through a layer of h-BN it was many orders of magnitude under the one measurement, whose transferred sheet may not have been in clean contact. We found no usable measurement for a conducting liner, a residue or a compound's join. As a second code, SIESTA with TBtrans repeated 88 of our smaller junctions in PBEsol, on the same structures and by the same formula. Of those, 53 had a liner or residue, and 81 were drawn at random. It gave no result on 2 more. It hadn't finished 2 more. Our DFT code's whole resistance differed from SIESTA's by a median 1.9%, and by at most 17%.", "adhesion": "Works of adhesion missed our lab check, on 12 similar pairs, nearly all with Cu. Clean cells at 0 K differed from the measurements, most of which were made hot, by 99% of their size on average (10 too high).", "our_tests_of_these_stacks": "In 12 stacks, longer leads with refined k-points moved the resistance by under 4%, but by 9% through graphene. In eight, denser k-points moved the work by under 1%. Relaxing 4 Å more of each lead moved the work by up to 3%, and the resistance by up to 4% in six joins and by 5, 9 and 21% through three crystalline films. In 12 joins drawn at random, a search of twice the effort from another seed found a form over 0.01 J/m² lower once, by 0.02 J/m². Another orientation can change both values far more. ", "limits": "A real join is often rough, mixed or contaminated. A small repeat has no widely spaced misfit dislocations, and fixes the crystals' orientation and strain."}, "layers_in_r²SCAN": {"lower Mo": {"crystal": "bcc", "surface_cells": 26, "principal_strains_in_the_plane_percent": [0.6, -1.4], "strain_along_the_normal_percent": 0.4}, "upper LaSi2": {"crystal": "ThSi2 type", "surface_cells": 3, "principal_strains_in_the_plane_percent": [1.4, -0.6], "strain_along_the_normal_percent": -0.5, "least_angle_between_its_closest_rows_and_those_of_the_crystal_below_deg": 7}, "atoms_added_to_the_lower_and_the_upper_lead's_perfect_face": [0, 3]}, "resistance": {"by_method": {"r²SCAN": {"specific_resistance_fOhm_m2": 2.66, "conductance_per_fOhm_m2": 0.2507, "perfect_crystal's_ballistic_conductance_per_fOhm_m2": {"lower Mo": 1.17, "upper LaSi2": 0.556}, "percent_of_channels_reflected": {"lower Mo": 78.7, "upper LaSi2": 54.9}, "percent_that_must_reflect_for_want_of_a_channel_at_the_same_wavevector_of_this_cell": {"lower Mo": 53.0, "upper LaSi2": 0.0}, "change_in_the_resistance_on_every_other_k_point_percent": -1.4}, "PBEsol": {"specific_resistance_fOhm_m2": 2.46, "conductance_per_fOhm_m2": 0.2667, "perfect_crystal's_ballistic_conductance_per_fOhm_m2": {"lower Mo": 1.21, "upper LaSi2": 0.569}, "percent_of_channels_reflected": {"lower Mo": 77.9, "upper LaSi2": 53.1}, "percent_that_must_reflect_for_want_of_a_channel_at_the_same_wavevector_of_this_cell": {"lower Mo": 53.0, "upper LaSi2": 0.0}, "change_in_the_resistance_on_every_other_k_point_percent": -0.1}, "LAK": {"specific_resistance_fOhm_m2": 2.83, "conductance_per_fOhm_m2": 0.2392, "perfect_crystal's_ballistic_conductance_per_fOhm_m2": {"lower Mo": 1.13, "upper LaSi2": 0.551}, "percent_of_channels_reflected": {"lower Mo": 78.8, "upper LaSi2": 56.6}, "percent_that_must_reflect_for_want_of_a_channel_at_the_same_wavevector_of_this_cell": {"lower Mo": 51.0, "upper LaSi2": 0.0}, "change_in_the_resistance_on_every_other_k_point_percent": -2.0}}, "range_across_methods_as_percent_of_their_mean": 14.1, "what_it_adds_to_a_via_of_10_by_10_nm_in_r²SCAN_ohm": 26.6, "specific_resistance_if_the_join_scattered_every_electron_at_random_from_r²SCAN's_leads_fOhm_m2": 1.32}, "adhesion": {"lower Mo | upper LaSi2": {"work_of_adhesion_J_m2": {"r²SCAN": 2.84, "PBEsol": 3.04, "RPBE": 2.41}, "work_functions_of_the_parted_faces_in_r²SCAN_eV": {"lower half": 4.56, "upper half": 3.65}}}, "other_low_forms": [{"r²SCAN_energy_over_the_given_form_J_m2": 0.014, "r²SCAN_specific_resistance_fOhm_m2": 2.8}], "with_copper_for_comparison": {"Cu(111) | Mo(110)": {"specific_resistance_fOhm_m2": {"r²SCAN": 1.46, "PBEsol": 1.39, "LAK": 1.53}, "work_of_adhesion_J_m2": {"r²SCAN": 3.58, "PBEsol": 3.82, "RPBE": 2.85}}, "Cu(111) | LaSi2(100)": {"specific_resistance_fOhm_m2": {"r²SCAN": 1.47, "PBEsol": 1.42, "LAK": 1.5}, "work_of_adhesion_J_m2": {"r²SCAN": 1.97, "PBEsol": 2.15, "RPBE": 1.45}}}, "bonds_and_charges_in_r²SCAN": {"lower Mo | upper LaSi2": {"about": "The upper LaSi2's first layer here also takes in atoms from beneath its outermost ones, and the spacing counts from the mean height of them all.", "their_ranges_of_heights_A": [0.35, 1.49], "pairs_of_the_two_materials": {"Mo-Si": {"shortest_A": 2.39, "within_3.07_A": {"per_nm2": 25.9, "mean_A": 2.67}}, "Mo-La": {"shortest_A": 3.02, "within_3.48_A": {"per_nm2": 6.1, "mean_A": 3.3}}}, "atoms_at_the_interface": {"lower Mo": {"Mo": {"atoms": 26, "mean_bader_charge_e": 0.0, "mean_hirshfeld_moment_muB": 0.0}}, "upper LaSi2": {"La": {"atoms": 7, "mean_bader_charge_e": 1.34, "mean_hirshfeld_moment_muB": 0.0}, "Si": {"atoms": 14, "mean_bader_charge_e": -0.63, "mean_hirshfeld_moment_muB": 0.0}}}}, "the leads' deeper relaxed planes": {"lower Mo": {"Mo": {"atoms": 52, "mean_bader_charge_e": 0.02, "mean_hirshfeld_moment_muB": 0.0}}, "upper LaSi2": {"La": {"atoms": 12, "mean_bader_charge_e": 1.41, "mean_hirshfeld_moment_muB": 0.0}, "Si": {"atoms": 24, "mean_bader_charge_e": -0.76, "mean_hirshfeld_moment_muB": 0.0}}}, "net_bader_charge_e_per_nm2": {"lower Mo": 0.5, "upper LaSi2": -0.5}}, "notes": ["In DFT's relaxation some atoms moved beyond the bounds that the search had kept, so a layer is partly rebuilt or mixed.", "r²SCAN found moments of up to 0.5 μB in the stack and 0.5 μB in the upper half, counting the slab's far faces.", "PBEsol found moments of up to 0.4 μB in the stack and 0.4 μB in the upper half, counting the slab's far faces.", "RPBE found moments of up to 0.4 μB in the stack and 0.4 μB in the upper half, counting the slab's far faces."], "structure": {"about": "The relaxed slab. Its first 52 atoms and its next 36 are perfect crystal, which the lower and the upper lead continue.", "cell_A": [[13.0601, 0.0, 0.0], [-4.4807, 13.8725, 0.0], [0.0, 0.0, 34.0]], "atoms_A": [["Mo", 4.649, 4.268, 8.737], ["Mo", 4.29, 6.936, 8.737], ["Mo", 3.93, 9.604, 8.737], ["Mo", 3.571, 12.272, 8.737], ["Mo", 7.692, 1.067, 8.737], ["Mo", 7.333, 3.735, 8.737], ["Mo", 6.974, 6.403, 8.737], ["Mo", 6.614, 9.07, 8.737], ["Mo", 6.255, 11.738, 8.737], ["Mo", 10.376, 0.534, 8.737], ["Mo", 10.017, 3.201, 8.737], ["Mo", 9.657, 5.869, 8.737], ["Mo", 9.298, 8.537, 8.737], ["Mo", 8.939, 11.205, 8.737], ["Mo", 0.0, 0.0, 8.737], ["Mo", -0.359, 2.668, 8.737], ["Mo", -0.719, 5.336, 8.737], ["Mo", -1.078, 8.003, 8.737], ["Mo", -1.437, 10.671, 8.737], ["Mo", -1.797, 13.339, 8.737], ["Mo", 2.325, 2.134, 8.737], ["Mo", 1.965, 4.802, 8.737], ["Mo", 1.606, 7.47, 8.737], ["Mo", 1.246, 10.138, 8.737], ["Mo", 0.887, 12.805, 8.737], ["Mo", 5.008, 1.601, 8.737], ["Mo", 5.811, 5.336, 6.5], ["Mo", 5.452, 8.003, 6.5], ["Mo", 5.093, 10.671, 6.5], ["Mo", 4.733, 13.339, 6.5], ["Mo", 8.855, 2.134, 6.5], ["Mo", 8.495, 4.802, 6.5], ["Mo", 8.136, 7.47, 6.5], ["Mo", 7.776, 10.138, 6.5], ["Mo", 7.417, 12.805, 6.5], ["Mo", 11.538, 1.601, 6.5], ["Mo", 11.179, 4.268, 6.5], ["Mo", -2.24, 6.936, 6.5], ["Mo", -2.6, 9.604, 6.5], ["Mo", -2.959, 12.272, 6.5], ["Mo", 1.162, 1.067, 6.5], ["Mo", 0.803, 3.735, 6.5], ["Mo", 0.444, 6.403, 6.5], ["Mo", 0.084, 9.07, 6.5], ["Mo", -0.275, 11.738, 6.5], ["Mo", 3.846, 0.534, 6.5], ["Mo", 3.487, 3.201, 6.5], ["Mo", 3.127, 5.869, 6.5], ["Mo", 2.768, 8.537, 6.5], ["Mo", 2.409, 11.205, 6.5], ["Mo", 6.53, 0.0, 6.5], ["Mo", 6.171, 2.668, 6.5], ["La", -0.992, 10.876, 24.783], ["La", 3.361, 10.876, 24.783], ["La", 7.714, 10.876, 24.783], ["La", 1.223, 7.408, 24.783], ["La", 5.577, 7.408, 24.783], ["La", 9.93, 7.408, 24.783], ["Si", 1.169, 13.168, 24.783], ["Si", 5.523, 13.168, 24.783], ["Si", -3.184, 13.168, 24.783], ["Si", 3.44, 2.764, 24.783], ["Si", 7.794, 2.764, 24.783], ["Si", 12.147, 2.764, 24.783], ["Si", 5.625, 1.647, 24.783], ["Si", 9.978, 1.647, 24.783], ["Si", 1.272, 1.647, 24.783], ["Si", -0.938, 5.115, 24.783], ["Si", 3.415, 5.115, 24.783], ["Si", 7.768, 5.115, 24.783], ["La", 5.601, 3.939, 26.959], ["La", 9.955, 3.939, 26.959], ["La", 1.248, 3.939, 26.959], ["La", 7.817, 0.472, 26.959], ["La", 12.17, 0.472, 26.959], ["La", 3.464, 0.472, 26.959], ["Si", 7.763, 6.232, 26.959], ["Si", -0.944, 6.232, 26.959], ["Si", 3.41, 6.232, 26.959], ["Si", 5.553, 9.7, 26.959], ["Si", 9.907, 9.7, 26.959], ["Si", 1.2, 9.7, 26.959], ["Si", 7.738, 8.583, 26.959], ["Si", -0.969, 8.583, 26.959], ["Si", 3.384, 8.583, 26.959], ["Si", 1.175, 12.051, 26.959], ["Si", 5.528, 12.051, 26.959], ["Si", -3.179, 12.051, 26.959], ["Mo", 1.13, 1.106, 15.43], ["Mo", 0.807, 3.745, 15.331], ["Mo", 0.451, 6.364, 15.406], ["Mo", 0.066, 9.063, 15.521], ["Mo", -0.268, 11.767, 15.346], ["Mo", 3.832, 0.528, 15.277], ["Mo", 3.509, 3.164, 15.443], ["Mo", 3.116, 5.806, 15.443], ["Mo", 2.738, 8.537, 15.406], ["Mo", 2.406, 11.182, 15.365], ["Mo", 2.041, 13.805, 15.455], ["Mo", 6.266, 2.701, 15.32], ["Mo", 5.81, 5.34, 15.407], ["Mo", 5.449, 7.988, 15.482], ["Mo", 5.085, 10.608, 15.429], ["Mo", 4.747, 13.342, 15.498], ["Mo", 8.839, 2.124, 15.407], ["Mo", 8.453, 4.796, 15.448], ["Mo", 8.194, 7.471, 15.495], ["Mo", 7.774, 10.122, 15.513], ["Mo", 7.412, 12.796, 15.434], ["Mo", 11.456, 1.567, 15.347], ["Mo", 11.118, 4.291, 15.353], ["Mo", -2.245, 6.953, 15.628], ["Mo", -2.606, 9.62, 15.453], ["Mo", -2.945, 12.358, 15.445], ["Mo", 2.316, 2.142, 13.203], ["Mo", 1.958, 4.802, 13.179], ["Mo", 1.591, 7.469, 13.195], ["Mo", 1.241, 10.121, 13.179], ["Mo", 0.934, 12.81, 13.177], ["Mo", 5.028, 1.592, 13.174], ["Mo", 4.631, 4.249, 13.205], ["Mo", 4.275, 6.925, 13.215], ["Mo", 3.949, 9.588, 13.194], ["Mo", 3.598, 12.255, 13.22], ["Mo", 7.719, 1.053, 13.228], ["Mo", 7.348, 3.761, 13.189], ["Mo", 6.945, 6.413, 13.217], ["Mo", 6.634, 9.057, 13.227], ["Mo", 6.286, 11.731, 13.232], ["Mo", 10.381, 0.512, 13.192], ["Mo", 9.983, 3.193, 13.196], ["Mo", 9.638, 5.889, 13.235], ["Mo", 9.302, 8.539, 13.241], ["Mo", 8.956, 11.212, 13.222], ["Mo", 0.019, 0.023, 13.215], ["Mo", -0.374, 2.679, 13.174], ["Mo", -0.768, 5.34, 13.196], ["Mo", -1.095, 8.006, 13.274], ["Mo", -1.416, 10.683, 13.216], ["Mo", -1.8, 13.347, 13.16], ["Mo", 3.489, 3.198, 10.97], ["Mo", 3.123, 5.864, 10.974], ["Mo", 2.768, 8.529, 10.975], ["Mo", 2.414, 11.191, 10.969], ["Mo", 6.54, -0.013, 10.974], ["Mo", 6.182, 2.669, 10.967], ["Mo", 5.807, 5.339, 10.973], ["Mo", 5.455, 7.997, 10.975], ["Mo", 5.099, 10.659, 10.984], ["Mo", 4.741, 13.329, 10.98], ["Mo", 8.856, 2.133, 10.965], ["Mo", 8.491, 4.812, 10.979], ["Mo", 8.139, 7.473, 10.984], ["Mo", 7.779, 10.135, 10.989], ["Mo", 7.425, 12.797, 10.97], ["Mo", 11.531, 1.594, 10.967], ["Mo", 11.168, 4.279, 10.976], ["Mo", -2.253, 6.945, 10.989], ["Mo", -2.601, 9.598, 10.993], ["Mo", -2.958, 12.271, 10.979], ["Mo", 1.155, 1.074, 10.967], ["Mo", 0.799, 3.742, 10.971], ["Mo", 0.431, 6.412, 10.979], ["Mo", 0.076, 9.07, 10.983], ["Mo", -0.274, 11.733, 10.964], ["Mo", 3.844, 0.532, 10.966], ["La", 1.808, 4.288, 18.321], ["La", 5.638, 3.981, 18.573], ["La", 9.774, 3.886, 18.355], ["La", 3.139, 0.065, 18.446], ["La", 7.731, 0.602, 18.496], ["La", 12.119, 0.299, 18.498], ["Si", 4.378, 6.589, 17.436], ["Si", 6.988, 6.417, 17.41], ["Si", -0.592, 2.861, 17.152], ["Si", 4.041, 9.099, 17.576], ["Si", 9.214, 8.742, 17.553], ["Si", -0.843, 5.42, 17.347], ["Si", 6.631, 9.017, 17.596], ["Si", -1.291, 8.503, 17.687], ["Si", 1.636, 7.382, 17.39], ["Si", -1.558, 11.01, 17.355], ["Si", 3.813, 11.832, 17.356], ["Si", 6.335, 11.638, 17.419], ["La", 3.487, 10.952, 20.558], ["La", 7.706, 10.847, 20.292], ["La", -1.118, 10.845, 20.631], ["La", 5.56, 7.39, 20.283], ["La", 10.015, 7.356, 20.391], ["La", 1.226, 7.345, 20.597], ["Si", 5.514, 13.216, 20.581], ["Si", -3.278, 13.17, 20.647], ["Si", 1.109, 13.076, 20.427], ["Si", 7.766, 2.774, 20.607], ["Si", -0.896, 2.857, 20.471], ["Si", 3.448, 2.698, 20.521], ["Si", 9.996, 1.69, 20.498], ["Si", 1.248, 1.666, 20.442], ["Si", 5.59, 1.579, 20.631], ["Si", 3.493, 5.075, 20.673], ["Si", 7.806, 5.128, 20.571], ["Si", -0.864, 5.189, 19.89], ["La", 9.978, 3.948, 22.672], ["La", 1.255, 3.936, 22.652], ["La", 5.616, 3.927, 22.718], ["La", 12.155, 0.527, 22.675], ["La", 3.433, 0.451, 22.685], ["La", 7.805, 0.465, 22.695], ["Si", -0.935, 6.188, 22.603], ["Si", 3.419, 6.265, 22.712], ["Si", 7.775, 6.247, 22.676], ["Si", 9.877, 9.64, 22.572], ["Si", 1.2, 9.679, 22.594], ["Si", 5.585, 9.695, 22.546], ["Si", -0.98, 8.539, 22.63], ["Si", 3.412, 8.598, 22.569], ["Si", 7.732, 8.57, 22.495], ["Si", 5.561, 12.048, 22.682], ["Si", -3.228, 12.0, 22.714], ["Si", 1.168, 12.032, 22.639], ["Si", 5.168, 1.523, 17.086], ["Si", 8.977, 11.422, 17.456], ["La", 1.278, 10.477, 18.077]]}, "run_times": ["r²SCAN relaxation of a bulk crystal, in our DFT code, 2 runs (1 to 6 atoms): 4 to 74 s each on 8 vCPUs (AMD EPYC).", "r²SCAN relaxation of the bulk crystals on their common plane lattice, in our DFT code (6 atoms): 161 s on 16 vCPUs (AMD EPYC).", "search for the stack's forms with the learned potentials PET-MAD-XS and PET-MAD, 6 runs (223 atoms): 1,213 to 3,345 s each on 16 vCPUs (AMD EPYC).", "r²SCAN relaxation of the stack, in our DFT code, 7 runs (219 to 223 atoms): 1,099 to 5,905 s each on 32 vCPUs (AMD EPYC, Intel Xeon).", "r²SCAN single point of a strained bulk crystal, in our DFT code, in which at least one calculation stopped for want of memory, 2 runs: 281 to 647 s each on 16 vCPUs (Intel Xeon).", "r²SCAN single point of a strained bulk crystal, in our DFT code (6 atoms): 36 s on one H100.", "r²SCAN single point of a strained bulk crystal, in our DFT code (1 atoms): 97 s on 16 vCPUs (Intel Xeon).", "r²SCAN single point, in our DFT code, 6 runs (90 to 223 atoms): 72 to 260 s each on one H100.", "r²SCAN relaxation of the stack, in our DFT code, 2 runs (223 atoms): 59 to 60 s each on one H100.", "r²SCAN relaxation of one of the parted halves, in our DFT code (130 atoms): 14 s on one H100.", "PBEsol relaxation of a bulk crystal, in our DFT code (1 atoms): 6 s on 8 vCPUs (AMD EPYC).", "PBEsol relaxation of a bulk crystal, in our DFT code (6 atoms): 42 s on 16 vCPUs (AMD EPYC).", "PBEsol single point, in our DFT code, 3 runs (90 to 223 atoms): 33 to 53 s each on one H100.", "RPBE relaxation of a bulk crystal, in our DFT code (1 atoms): 6 s on 8 vCPUs (AMD EPYC).", "RPBE relaxation of a bulk crystal, in our DFT code (6 atoms): 127 s on 16 vCPUs (Intel Xeon).", "RPBE single point, in our DFT code, 2 runs (130 to 223 atoms): 38 to 55 s each on one H100.", "r²SCAN relaxation of one of the parted halves, in our DFT code (90 atoms): 236 s on 16 vCPUs (AMD EPYC 9755).", "r²SCAN single point, in our DFT code (90 atoms): 7,250 s on 16 vCPUs (Intel Xeon Platinum 8259CL).", "r²SCAN relaxation of one of the parted halves, in our DFT code (90 atoms): 206 s on 32 vCPUs (Intel Xeon).", "RPBE single point, in our DFT code (90 atoms): 585 s on 32 vCPUs (Intel Xeon).", "PBEsol single point of a strained bulk crystal, in our DFT code, in which at least one calculation stopped for want of memory, 2 runs: 201 to 426 s each on 16 vCPUs (AMD EPYC 9755, Intel Xeon).", "PBEsol single point of a strained bulk crystal, in our DFT code (6 atoms): 35 s on one H100.", "RPBE single point of a strained bulk crystal, in our DFT code, in which at least one calculation stopped for want of memory, 2 runs: 388 to 405 s each on 16 vCPUs (Intel Xeon).", "RPBE single point of a strained bulk crystal, in our DFT code (6 atoms): 34 s on one H100.", "r²SCAN transmission in our DFT code, 2 runs (443 atoms): 612 to 642 s each on one H100.", "PBEsol transmission in our DFT code (443 atoms): 351 s on one H100.", "LAK transmission in our DFT code (443 atoms): 936 s on one H100."]}